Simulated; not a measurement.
{"formula": "YSc4S6", "space_group": "Cmcm", "property": "band gap", "method": {"name": "HSE06, without phonons or spin–orbit coupling", "program": "dft", "known_error": "In our tests HSE06 closed several narrow gaps, of up to 0.3 eV, and an optical one of 0.75 eV. A zero can also be false where the real crystal has a lower symmetry."}, "notes": ["The calculation keeps the crystal's symmetry, so it could miss a gap that needs orbitals or charges to order, or atoms to pair."], "structure": {"cell": {"a": 3.677, "b": 12.129, "c": 18.975}, "sites": [["Y", "4c", 0, 0.1524, 0.25], ["Sc", "8f", 0, 0.0937, 0.6248], ["Sc", "8f", 0, 0.3601, 0.5393], ["S", "4a", 0, 0, 0], ["S", "4c", 0, 0.8169, 0.25], ["S", "8f", 0, 0.2694, 0.0864], ["S", "8f", 0, 0.4537, 0.6624]], "relaxed_in": "r²SCAN", "starting_structure": "a calculated one from the Alexandria database"}, "values": {"band_gap_eV": 0.0}, "ground_state": {"method": "r²SCAN", "program": "dft", "energy_above_hull_meV_per_atom": 23, "band_gap_eV": 0.0, "magnetic_order": "none"}, "run_times": {"this_property": ["HSE06 single point with band energies (22 atoms, 54 k-points, bands at 10 k-points): 38 s on 32 vCPUs (AMD EPYC)."]}}